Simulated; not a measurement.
{"formula": "Li2PuSe3", "space_group": "C2/m", "property": "refractive index and optical absorption", "method": {"name": "r²SCAN by independent particles, moved to HSE06's gap, without excitons, local fields, phonons or spin–orbit coupling", "program": "dft", "known_error": "We have no test on magnets, and in our tests on 54 other crystals with direct gaps over 1.2 eV, it missed the refractive index measured below the gap by 3% on average."}, "notes": ["Spin–orbit coupling, which is left out, splits a partly filled f shell, and may change the gap and this spectrum markedly.", "The onsets share the error of HSE06's gap. We have no test on such magnets, and in our tests on four magnetic dioxides of actinides HSE06 missed the measured gap by 0.3 eV on average.", "The remaining notes are on the crystal's structure and ground state.", "A partly filled 5f shell has several states in r²SCAN, and a calculation can end in one that is up to 0.1 eV per atom above the lowest, with another gap and another ranking of the magnetic orders.", "r²SCAN puts the filled 5f levels of plutonium too high and the empty ones too low, so the real gap may be much wider than r²SCAN's.", "r²SCAN can choose the wrong magnetic order, or give one to a crystal that really has none."], "caution": "Some of these results are doubtful; see the notes after them.", "values": {"refractive_index_at_long_wavelengths": 2.83, "electronic_permittivity": 8.01, "refractive_index_at_589_nm": 2.93, "refractive_index_at_589_nm_by_polarisation": {"at 12° from a": 2.84, "at 32° from c": 2.9, "along b": 3.09}, "birefringence_at_long_wavelengths": 0.34, "birefringence_at_589_nm": 0.248, "abbe_number": null, "onset_of_direct_absorption_at_1_per_μm_eV": 1.37, "onset_above_band_gap_eV": 0.2, "onset_of_direct_absorption_at_10_per_μm_eV": 1.63, "direct_absorption_at_589_nm_per_μm": 19, "efficiency_of_an_ideal_solar_cell_0.5_μm_thick_by_direct_absorption_percent": 27.6}, "structure": {"cell": {"a": 6.971, "b": 12.252, "c": 6.809, "beta": 110.22}, "sites": [["Li", "2a", 0, 0, 0], ["Li", "2d", 0, 0.5, 0.5], ["Li", "4g", 0, 0.3309, 0], ["Pu", "4h", 0, 0.166, 0.5], ["Se", "4i", 0.2424, 0, 0.7531], ["Se", "8j", 0.2488, 0.17, 0.2519]], "relaxed_in": "r²SCAN", "starting_structure": "a calculated one from the Open Quantum Materials Database"}, "ground_state": {"method": "r²SCAN", "program": "dft", "energy_above_hull_meV_per_atom": 18, "magnetic_order": "antiferromagnetic", "kind_of_order_is_decided_in_this_method": false}, "notes_on_the_results": {"notes": ["Every transition is moved up by 0.79 eV, which makes the least direct gap 1.30 eV, as in HSE06. The band gap in HSE06 is 1.17 eV, and without phonons nothing is absorbed between the two.", "The transition across r²SCAN's least direct gap is forbidden or nearly so: its Kane energy 2|p|²/m is under 0.01 eV. The first transition at that point whose mean Kane energy is 1 eV or more lies 2.13 eV higher.", "Some polarisation reaches 1 per μm at 1.33 eV, and at 1.56 eV all of them do, a spread of 0.23 eV. The first polarisation lies along b and the last at 36° from c, 90° apart.", "Up to 8 eV, the mean ε₂, smoothed by 0.1 eV, has peaks of 5.7 at 2.3 eV, 6.2 at 4.6 eV and 5.4 at 5.9 eV.", "Light of 589 nm lies above the direct gap, so the index there is the real part of a complex one, which we haven't tested and which can change fast with the wavelength. The mean index doesn't rise from 656 nm to 486, where it is 3.12 and 2.58, so it has no Abbe number.", "Sunlight (AM1.5G) offers 41.5 mA/cm² above the band gap of 1.17 eV, of which a film 500 nm thick on a mirror, with no reflection at its front, absorbs 34.4 by direct transitions. With only the radiative loss of a perfect absorber with that gap, a film's efficiency would be 27.6%. That is as uncertain as the absorption near the edge.", "The shift exceeds the gap that it corrects, so the strength of the absorption near the edge is uncertain. Where that absorption is strong, the index is uncertain too, even at long wavelengths. In a magnet one shift for all transitions is crude, and those within an ion's own shell, which colour many such crystals, are missing. With Pu, spin–orbit coupling could lower the edge by anything from almost nothing to about 1.2 eV, and no value from this spectrum is corrected for that. If p, d or f levels of Pu form a band edge, spin–orbit coupling mixes them, which can brighten a weak or forbidden transition, though not one that parity forbids, and can shrink the spread between polarisations. r²SCAN misplaces the f levels of Pu, so the transitions from or to them are unreliable.", "The remaining notes are on the crystal's structure and ground state.", "The ground state's moments on plutonium are the spins alone, without the orbital moments that spin–orbit coupling brings. The real moments on plutonium, and their order, may be quite different, or they may vanish.", "The magnetic order is undecided, since the lowest states are too close to rank with confidence.", "The gap depends on the order: in r²SCAN and on the same k-points, another state, with a net moment of 4.0 μB per formula unit, has a gap that is 0.17 eV narrower.", "The ground state's band edges weren't searched for again with spin–orbit coupling, so its gap with that may be too wide."]}, "run_times": {"this_property": ["HSE06 single point with band energies, 2 runs (24 atoms, 18 k-points, bands at 6 k-points, spin-polarised): 21 to 25 min each on 32 vCPUs (Intel Xeon).", "PBEsol+U single point, 2 runs (24 atoms, 9 k-points, spin-polarised): 23 to 82 s each on 4 vCPUs (Intel Xeon).", "PBEsol+U single point (24 atoms, 9 k-points, spin-polarised): 2.2 min on 16 vCPUs (Intel Xeon).", "PBEsol+U search for the lowest filling of the orbitals (24 atoms, 9 k-points, spin-polarised, light settings): 11 min on 4 vCPUs (Intel Xeon).", "r²SCAN single point with independent-particle optics, 2 runs (24 atoms, 96 k-points, spin-polarised): 1.8 min (1 k-point for the optics, 83 empty bands) and 58 min (150 empty bands, k·p interpolation between the k-points) on 16 vCPUs (Intel Xeon).", "Together these used 42 vCPU-hours."]}}